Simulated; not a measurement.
{"series": "Knocking Ti, kicked with one shared ligand, off bare TiN(100), along the normal, after a modification (2 in the cell, or 2.8 per nm²)", "what_changes": "the modifier, and with it the site", "about": "These values are gathered from the members' own records, and the series may have further members that aren't given here. A pair of members is compared in the methods that have both. The methods disagree on it if two put it in opposite orders, each by more than any stated margin, and it's otherwise too close to tell if one is within that margin. Signs are counted likewise. A percentage is null where the mean size is within the margin. Agreement between methods doesn't show that they're right.", "quantities": [{"quantity": "the least kick that takes it off, in eV", "methods_and_checks": ["Molecular dynamics in r²SCAN in VASP, on few k-points, with each threshold found to within 3%. Where surfaces are compared, each has one site, chosen for its few bonds to the host, and beside a foreign atom if any is. It needn't be the easiest site. A group's atoms all get the same velocity, and the threshold for a recoil of just one of them could be quite different. A sample was searched again in other functionals. Three thresholds in r²SCAN were checked against electron-beam damage. A threshold's largest part is the energy to free an atom, which was checked by 24 elements' cohesive energies, without zero-point or spin–orbit terms. In r²SCAN those are a mean of 0.36 eV (6%) off, and the differences between elements 0.51 eV (25%), of which 94% have the right sign. The three thresholds meet the marks that were set beforehand, and those differences miss theirs, of 20%. Neither check has a surface of this sort, so it's unchecked."], "members": [{"member": "N replaced by 2 O: TiO from atom 48, with 8 bonds to N and Ti", "note": "Ti leaves.", "r²SCAN": 13.7}, {"member": "N replaced by 3 Cl: TiCl from atom 52, with 5 bonds to Cl, N and Ti", "r²SCAN": 10.3}, {"member": "N replaced by 3 F: TiF from atom 52, with 5 bonds to F, N and Ti", "r²SCAN": 8.67}, {"member": "N replaced by O: TiO from atom 48, with 8 bonds to N, O and Ti", "r²SCAN": 10.6}]}, {"quantity": "the frozen removal energy, in eV", "methods_and_checks": ["In VASP, on few k-points. The energy to take the kicked atoms far away with every atom frozen, theirs and the slab's, as single points on the r²SCAN structure. The slab and the free atoms are each neutral, and each the lowest that a few starting spins led to. The other methods start from r²SCAN's electronic states, and only rVV10 has long-range dispersion. Nothing relaxes, so it's more than a desorption energy. It can't be measured."], "members": [{"member": "N replaced by 2 O: TiO from atom 48, with 8 bonds to N and Ti", "r²SCAN": 13.31, "r²SCAN+rVV10": 13.73, "PBEsol": 14.0, "RPBE": 11.55}, {"member": "N replaced by 3 Cl: TiCl from atom 52, with 5 bonds to Cl, N and Ti", "r²SCAN": 7.78, "r²SCAN+rVV10": 8.19, "PBEsol": 8.91, "RPBE": 6.92}, {"member": "N replaced by 3 F: TiF from atom 52, with 5 bonds to F, N and Ti", "r²SCAN": 8.21, "r²SCAN+rVV10": 8.53, "PBEsol": 9.09, "RPBE": 7.1}, {"member": "N replaced by O: TiO from atom 48, with 8 bonds to N, O and Ti", "r²SCAN": 11.79, "r²SCAN+rVV10": 12.2, "PBEsol": 12.58, "RPBE": 10.2}], "agreement": {"margin": 0.1, "all methods": {"on_each_member's_sign": {"agree": 4, "disagree": 0}, "on_each_pair's_order": {"agree": 6, "disagree": 0}}, "r²SCAN+rVV10 against r²SCAN": {"on_each_member's_sign": {"agree": 4, "disagree": 0}, "on_each_pair's_order": {"agree": 6, "disagree": 0}, "mean_difference": 0.39, "mean_absolute_difference_as_percent_of_the_mean_size": 3.8, "mean_absolute_difference_in_changes_between_members_as_percent_of_their_mean_size": 1.5}, "PBEsol against r²SCAN": {"on_each_member's_sign": {"agree": 4, "disagree": 0}, "on_each_pair's_order": {"agree": 6, "disagree": 0}, "mean_difference": 0.872, "mean_absolute_difference_as_percent_of_the_mean_size": 8.5, "mean_absolute_difference_in_changes_between_members_as_percent_of_their_mean_size": 7.0}, "RPBE against r²SCAN": {"on_each_member's_sign": {"agree": 4, "disagree": 0}, "on_each_pair's_order": {"agree": 6, "disagree": 0}, "mean_difference": -1.33, "mean_absolute_difference_as_percent_of_the_mean_size": 12.9, "mean_absolute_difference_in_changes_between_members_as_percent_of_their_mean_size": 15.8}}}]}